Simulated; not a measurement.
{"formula": "K2CeNpN4", "space_group": "P2/m", "property": "effective masses", "method": {"name": "r²SCAN without spin–orbit coupling or phonons, as the bare bands' conductivity masses, averaged over each edge's carriers at 300 K", "program": "The DFT code and BoltzTraP2 26.3.1", "known_error": "We have no test on magnets or on bands as narrow as its electrons', whose masses depend strongly on the functional, and whose real carriers often hop as small polarons."}, "notes": ["A carrier's mass is the harmonic mean over directions.", "The distance to the next band is the least at one k-point, among the states within 0.1 eV of the edge.", "The moments are held in their order, which a real crystal may have lost at 300 K. Another order, even of nearly the same energy, can halve or double a heavy mass.", "In reality an actinide's 5f bands are much changed by spin–orbit coupling and by correlation, which are left out, so the figures for any edge that is made of them are only a rough guide.", "The remaining notes are on the crystal's structure and ground state.", "A partly filled 5f shell has several states in r²SCAN, and a calculation can end in one that is up to 0.1 eV per atom above the lowest, with another gap and another ranking of the magnetic orders.", "The ground state's moments on neptunium are the spins alone, without the orbital moments that spin–orbit coupling brings. The real moments on neptunium, and their order, may be quite different, or they may vanish.", "r²SCAN puts the filled 5f levels of neptunium too high and the empty ones too low, so the real gap may be much wider than r²SCAN's.", "With spin–orbit coupling a gap in r²SCAN is usually too narrow, so it needn't be nearer the real one than the gap without.", "r²SCAN can choose the wrong magnetic order, or give one to a crystal that really has none."], "caution": "Some of these results are doubtful; see the notes after them.", "structure": {"cell": {"a": 6.075, "b": 3.593, "c": 6.635, "beta": 107.26}, "sites": [["K", "1a", 0, 0, 0], ["K", "1e", 0.5, 0.5, 0], ["Ce", "1f", 0, 0.5, 0.5], ["Np", "1g", 0.5, 0, 0.5], ["N", "2m", 0.2562, 0, 0.6605], ["N", "2n", 0.2907, 0.5, 0.3359]], "relaxed_in": "r²SCAN", "starting_structure": "a calculated one from the Alexandria database"}, "values": {"electron_mass_mₑ": 7.0, "electron_masses_by_direction_mₑ": {"along b": 4.2, "at 8° from a": 6.5, "at 8° from the normal to the ab plane": 26}, "electron_density_of_states_mass_mₑ": 5.2, "effective_density_of_conduction_states_at_300_K_per_cm3": 3e+20, "distance_to_the_next_conduction_band_of_its_spin_eV": 0.0, "hole_mass_mₑ": 2.9, "hole_masses_by_direction_mₑ": {"at 14° from a": 1.5, "along b": 4.4, "at 14° from the normal to the ab plane": 7.0}, "hole_density_of_states_mass_mₑ": 2.8, "effective_density_of_valence_states_at_300_K_per_cm3": 1.1e+20, "distance_to_the_next_valence_band_of_its_spin_eV": 0.24}, "ground_state": {"method": "r²SCAN", "program": "dft", "energy_above_hull_meV_per_atom": 0, "magnetic_order": "antiferromagnetic"}, "notes_on_the_results": {"notes": ["The gap of these bands, 1.14 eV, is well under HSE06's, 2.23, so their edges may be other states than the real ones, or have other shapes.", "The conduction band may be cerium's 4f, which r²SCAN misplaces.", "The magnetic cell is twice as large as the crystal's primitive cell. That folds the bands, so the next band can be the same one, brought from another wavevector."]}, "run_times": {"this_property": ["r²SCAN single point with band energies, 5 runs (16 atoms, 147 k-points, spin-polarised): from 28 s (bands at 66 k-points) to 84 s (bands at 320 k-points) on 16 vCPUs, summing to 4.4 min.", "BoltzTraP2, band interpolation and Boltzmann transport (16 atoms, 28 bands, 350 irreducible k-points): 12 s on 4 vCPUs (Intel Xeon).", "Together these used 71 vCPU-minutes."]}}